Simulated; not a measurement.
{"formula": "NaLaZnTe3", "space_group": "Cmcm", "property": "electric field gradients and quadrupole couplings", "method": {"name": "r²SCAN+rVV10", "program": "dft", "known_error": "In our tests on 74 crystals, 83 quadrupole couplings of various elements lay typically 10% from the measured ones, and within 25% four times in five, though small ones can be far off."}, "notes": ["The gradients are for atoms at rest. Vzz is the tensor's principal value of largest size. A coupling is the size of eQVzz/h, for the isotope's tabulated quadrupole moment Q (Stone, IAEA, INDC(NDS)-0833, 2021). A site's number counts its element's sites in the structure's order.", "Spin–orbit coupling is left out, which can move the gradients at and beside Te. In our tests it moved some heavy elements' by next to nothing, and Bi's in Bi₂Se₃ by over half.", "The remaining notes are on the crystal's structure and ground state.", "The gap in r²SCAN+rVV10 is typically 20 to 30% too narrow, by our tests.", "With spin–orbit coupling a gap in r²SCAN+rVV10 is usually too narrow, so it needn't be nearer the real one than the gap without."], "caution": "Some of these results are doubtful; see the notes after them.", "values": {"sites": {"Na": {"Vzz_1e21_V_per_m2": 0.34, "asymmetry": 0.86, "Vzz_axis": "along b", "isotope": "23Na", "quadrupole_coupling_size_MHz": 0.853, "highest_NQR_line_MHz": 0.477}, "La": {"Vzz_1e21_V_per_m2": 5.72, "asymmetry": 0.12, "isotope": "139La", "quadrupole_coupling_size_MHz": 28.5, "highest_NQR_line_MHz": 6.1}, "Zn": {"Vzz_1e21_V_per_m2": -2.65, "asymmetry": 0.55, "isotope": "67Zn", "quadrupole_coupling_size_MHz": 7.82, "highest_NQR_line_MHz": 2.23}, "Te1": {"Vzz_1e21_V_per_m2": 19.4, "asymmetry": 0.96}, "Te2": {"Vzz_1e21_V_per_m2": 26.2, "asymmetry": 0.06}}}, "structure": {"cell": {"a": 4.42, "b": 14.428, "c": 12.11}, "sites": [["Na", "4c", 0, 0.2383, 0.25], ["La", "4a", 0, 0, 0], ["Zn", "4c", 0, 0.5315, 0.25], ["Te", "4c", 0, 0.9173, 0.25], ["Te", "8f", 0, 0.355, 0.5789]], "relaxed_in": "r²SCAN+rVV10", "starting_structure": "a calculated one from the Open Quantum Materials Database"}, "ground_state": {"method": "r²SCAN+rVV10", "program": "dft", "energy_above_hull_meV_per_atom": 58, "magnetic_order": "none"}, "notes_on_the_results": {"notes": ["Where the asymmetry is near 1, Vzz's sign and axis say little."]}, "run_times": {"this_property": ["r²SCAN+rVV10 single point with electric field gradients (12 atoms, 120 k-points): 57 s on 4 vCPUs (Intel Xeon)."]}}